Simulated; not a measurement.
{"formula": "Nb4MoRu3", "space_group": "Pmmm", "property": "relaxed structure and formation energy", "method": {"name": "r²SCAN", "program": "dft", "known_error": "On alloys and other crystals with few anions or none in our tests, it missed measured formation enthalpies by 0.05 eV per atom and volumes by 1.5% on average. Its competing phases and elements may have used any of our builds. Put on one zero, their energies agreed within 0.13 meV per atom in nine of ten, but about one magnetic run in fifty ended in another state."}, "notes": ["A learned potential took the relaxation's first steps, and DFT finished it. No distortion of lower symmetry was looked for, except any that an order of spins or orbitals brings, so the crystal may be unstable against one.", "The hull is built from a list of measured and predicted phases of these elements, in the same method. Most of those were relaxed by a learned potential and then loosely by DFT, which in a few left the potential's cell as it was.", "In our tests the cohesive energies of 22 transition metals missed by 0.4 eV per atom on average, and a compound carries its elements' errors in proportion.", "The states at the Fermi level are averaged over about 0.1 eV.", "A label such as Nb1 counts that element's sites, in the structure's order.", "The formation energy is relative to bcc Nb, bcc Mo and hcp Ru.", "Our list of phases has no other structure of this formula, so none was compared."], "caution": "Some of these results are doubtful; see the notes after them.", "structure": {"cell": {"a": 3.209, "b": 4.469, "c": 8.919}, "sites": [["Nb", "1a", 0, 0, 0], ["Nb", "1c", 0, 0, 0.5], ["Nb", "2r", 0, 0.5, 0.246], ["Mo", "1f", 0.5, 0.5, 0], ["Ru", "1h", 0.5, 0.5, 0.5], ["Ru", "2s", 0.5, 0, 0.2574]], "relaxed_in": "r²SCAN", "before_relaxation": {"source": "a calculated one from the Alexandria database", "space_group": "Pmmm", "cell": {"a": 3.258, "b": 4.474, "c": 8.943}, "sites": [["Nb", "1a", 0, 0, 0], ["Nb", "1c", 0, 0, 0.5], ["Nb", "2r", 0, 0.5, 0.2461], ["Mo", "1f", 0.5, 0.5, 0], ["Ru", "1h", 0.5, 0.5, 0.5], ["Ru", "2s", 0.5, 0, 0.2579]]}}, "values": {"formation_energy_eV_per_atom": -0.259, "energy_above_hull_meV_per_atom": 37, "cohesive_energy_eV_per_atom": 6.54, "band_gap_eV": 0.0, "states_at_fermi_level_per_eV_per_atom": 0.88, "unenhanced_sommerfeld_coefficient_mJ_per_K2_per_mol_of_atoms": 2.08, "density_g_per_cm3": 10.01, "volume_Å3_per_atom": 15.99, "magnetic_order": "ferromagnetic", "kind_of_order_is_decided_in_this_method": false, "net_moment_μB_per_formula_unit": 0.23, "dimensions_of_bonding": 3, "is_polar": false, "nearest_neighbours_Å": {"Nb–Ru": 2.69, "Nb–Mo": 2.72}, "neighbours": {"Nb1": "4 Mo at 2.75 Å, 4 Ru at 2.80 Å and 6 Nb (4 at 3.13 and 2 at 3.21 Å)", "Nb2": "8 Ru (4 at 2.69 and 4 at 2.75 Å) and 6 Nb (4 at 3.18 and 2 at 3.21 Å)", "Nb3": "2 Mo at 2.72 Å, 6 Ru (4 at 2.75 and 2 at 2.78 Å) and 6 Nb (2 at 3.13, 2 at 3.18 and 2 at 3.21 Å)", "Mo": "8 Nb (4 at 2.72 and 4 at 2.75 Å), 4 Ru at 3.20 Å and 2 Mo at 3.21 Å", "Ru1": "8 Nb (4 at 2.75 and 4 at 2.78 Å) and 6 Ru (4 at 3.11 and 2 at 3.21 Å)", "Ru2": "8 Nb (2 at 2.69, 4 at 2.75 and 2 at 2.80 Å), 4 Ru (2 at 3.11 and 2 at 3.21 Å) and 2 Mo at 3.20 Å"}, "lowest_mixture_of_other_formulas": [{"formula": "NbRu", "space_group": "Immm", "share_of_atoms": 0.5, "formation_energy_eV_per_atom": -0.309, "structure_is_by_analogy": true}, {"formula": "Nb2MoRu", "space_group": "Fm-3m", "share_of_atoms": 0.5, "formation_energy_eV_per_atom": -0.284, "structure_is_from": "the Materials Project"}], "energy_above_that_mixture_meV_per_atom": 37}, "notes_on_the_results": {"notes": ["Another state ties with parallel spins, which are shown by convention.", "The magnetic order is undecided, since the lowest states are too close to rank with confidence. DFT often gives a metal weak moments that the real one lacks, so this one's may not be real."]}, "run_times": {"relaxation_and_ground_state": ["The learned potential PET-MAD, first guess at the structure, which DFT may not use (8 atoms): 12 s on 4 vCPUs (AMD EPYC).", "r²SCAN single point, 15 runs (8 atoms): from 9 s (64 k-points, spin-polarised) to 29 s (240 k-points, spin-polarised, light settings) on 4 vCPUs (AMD EPYC), summing to 4.3 min.", "r²SCAN single point, 5 runs (spin-polarised): from 14 s (16 atoms, 128 k-points, light settings) to 30 s (16 atoms, 144 k-points, light settings) on 16 vCPUs (AMD EPYC), summing to 1.9 min.", "r²SCAN relaxation, 4 runs: from 16 s (8 atoms, 640 k-points, 5 steps) to 38 s (16 atoms, 320 k-points, spin-polarised, 4 steps) on 16 vCPUs (AMD EPYC), summing to 1.9 min.", "r²SCAN single point with band energies (8 atoms, 640 k-points, bands at 296 k-points, spin-polarised): 26 s on 16 vCPUs (AMD EPYC).", "Together these used 86 vCPU-minutes."]}}